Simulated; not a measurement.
{"material": "amorphous Zr₄₈Ta₂₅Si₁₆Y₁₁ oxide", "nominal_atomic_percent": {"O": 67.43, "Si": 5.21, "Ta": 8.14, "Y": 3.58, "Zr": 15.64}, "how_its_cells_were_made": "The learned potential PET-MAD-S 1.6 cooled 6 melts of about 101 atoms (starting temperature 3800 to 4500 K) at 83 to 99 K/ps, with its pressure corrected to DFT's, to 45% of their starting temperature, and then to 300 K in a few ps. VASP, in r²SCAN+rVV10 without spin, then relaxed each glass's atoms and volume at 0 K. Springs kept the hot anions from pairing. So fast a quench leaves more disorder than a real glass has, and the composition may really crystallise or unmix.", "cell": "Number 1 of 6. One cell's values scatter about the glass's.", "atoms_in_the_cell": {"O": 68, "Si": 5, "Ta": 8, "Y": 4, "Zr": 16}, "structure": {"method": "A learned potential's quench, last relaxed in r²SCAN+rVV10 by our DFT code.", "cubic_cell_side_angstrom": 11.088, "positions_angstrom": {"O": [[5.12, 7.37, 8.33], [5.67, 0.2, 5.22], [7.51, 8.83, 10.37], [4.71, 10.41, 7.41], [9.61, 10.6, 10.15], [0.8, 5.93, 1.09], [5.89, 7.02, 10.97], [6.66, 3.29, 8.18], [0.11, 2.4, 7.02], [6.07, 8.84, 5.05], [8.27, 9.43, 1.73], [3.02, 4.32, 1.48], [0.12, 0.49, 5.44], [3.07, 8.44, 6.81], [10.84, 9.73, 2.96], [9.81, 4.8, 2.34], [1.86, 6.08, 7.46], [0.28, 8.83, 5.86], [4.85, 2.35, 6.52], [0.44, 0.36, 1.02], [2.59, 2.02, 0.01], [11.04, 5.36, 6.18], [1.76, 1.71, 2.9], [8.4, 0.44, 7.59], [7.49, 6.16, 7.05], [2.07, 2.61, 5.34], [8.92, 3.79, 6.32], [2.14, 0.52, 7.14], [0.14, 3.33, 0.39], [7.94, 5.64, 9.49], [8.86, 0.06, 4.74], [6.01, 1.41, 0.26], [5.52, 9.08, 1.82], [4.66, 4.2, 10.07], [4.77, 4.0, 4.53], [4.71, 1.55, 8.93], [2.97, 6.11, 10.02], [2.15, 9.24, 0.82], [0.85, 4.19, 3.24], [8.13, 8.67, 7.93], [10.83, 8.29, 0.12], [4.05, 10.69, 10.38], [8.01, 3.67, 0.75], [7.01, 7.22, 2.92], [7.33, 1.97, 5.8], [0.51, 5.34, 9.71], [8.95, 1.09, 1.55], [6.49, 0.91, 2.86], [2.34, 8.4, 9.24], [9.69, 3.96, 8.75], [5.74, 5.0, 1.91], [5.4, 6.44, 5.14], [3.36, 7.15, 1.27], [2.25, 3.53, 8.72], [3.0, 10.97, 4.6], [4.11, 1.96, 3.34], [3.36, 8.49, 3.83], [7.26, 3.2, 3.13], [0.05, 6.54, 3.73], [8.77, 8.59, 4.71], [8.36, 6.52, 0.89], [3.36, 10.9, 2.01], [8.22, 5.52, 4.38], [2.87, 5.5, 4.72], [1.52, 10.9, 9.68], [6.52, 11.04, 9.28], [4.21, 5.14, 7.05], [9.94, 2.64, 4.26]], "Si": [[4.35, 5.3, 5.42], [3.01, 0.77, 3.29], [5.29, 0.64, 10.14], [1.24, 1.48, 6.18], [0.2, 5.52, 2.51]], "Ta": [[8.25, 10.22, 8.99], [3.68, 8.84, 2.06], [2.17, 0.25, 0.25], [7.37, 2.02, 1.52], [8.03, 4.47, 7.88], [10.3, 9.79, 4.71], [7.13, 7.97, 1.11], [3.27, 6.98, 8.28]], "Y": [[7.2, 10.14, 3.71], [9.67, 4.92, 10.85], [1.38, 7.03, 5.48], [10.83, 2.22, 2.22]], "Zr": [[10.12, 9.92, 0.96], [0.53, 4.39, 7.91], [4.3, 3.44, 8.27], [6.96, 7.31, 9.02], [7.25, 7.17, 5.17], [6.08, 0.97, 7.2], [7.62, 5.19, 2.41], [9.35, 1.66, 5.97], [1.88, 3.97, 10.84], [9.97, 4.59, 4.7], [4.3, 9.67, 5.5], [5.89, 2.23, 4.44], [1.57, 7.51, 11.02], [2.89, 10.26, 8.35], [4.55, 5.49, 0.5], [2.8, 3.6, 3.62]]}}, "density": {"method": "The volume that VASP's r²SCAN+rVV10 gave after the learned potential's quench.", "known_error": "It was 4% from the measured density (root mean square) in 45 oxide glasses and dense films.", "g_per_cm3": 5.47}, "thermal_conductivity": {"method": "Calculated by the harmonic theory of Allen and Feldman, in r²SCAN+rVV10 without spin, by our plane-wave PAW DFT code. That relaxed the cell's atoms again at its volume, to 0.003 eV/Å, and found its force constants by perturbation theory, at 500 eV and Γ. They were interpolated to 4×4×4 wavevectors, with the long-ranged forces of the Born charges. A mode's diffusivity sums its couplings to the others by the heat flux, and we gave that sum's delta function a Gaussian's standard deviation of 1.1 meV, which is four spacings of the lower half of the modes. The modes have Bose–Einstein statistics, and the structure is frozen at every temperature. Anharmonicity, the long free paths of sound waves, any electrons' heat and a film's interfaces are left out.", "known_error": "It usually reads low, and it failed its check on films. For about 55 bulk oxide glasses at room temperature, it gave a median 0.8 of the measured value, and 0.65 to 1.1 for eight in ten. About a quarter of those were measured as diffusivities, which we multiplied by our own heat capacities. For 19 oxide and nitride films the median was 0.8 too, but that range was 0.5 to 1.6, and it predicted the changes between one laboratory's films no better than assuming none. In–Zn and In–Ga–Zn oxides read 0.45 to 0.75, and no oxide of Hf or Zr could be checked. Other temperatures are nearly unchecked, and the cold values can be much lower still, as Si₃N₄'s was at 100 K.", "at_300_k_w_per_m_k": 0.803, "along_x_y_and_z_at_300_k_w_per_m_k": [0.787, 0.815, 0.807], "by_temperature_w_per_m_k": {"100 K": 0.406, "150 K": 0.56, "200 K": 0.669, "250 K": 0.747, "300 K": 0.803, "400 K": 0.875, "500 K": 0.917, "600 K": 0.942}}, "dielectric_response": {"method": "Perturbation theory in r²SCAN+rVV10 by our DFT code, on a shifted 2×2×2 mesh, with the ions' part from the harmonic modes at Γ. One soft mode can dominate that part in a cell.", "known_error": "These weren't themselves checked against measurements. In 356 oxide cells both constants were a median 2% above those of a method in VASP, whose static constant erred by about 25% against measured oxides. That one was 1.6 to 1.8 times too high for five of nine films with much La or Zr, and only 0.4 to 0.6 of the four highest measured constants, those of Nb₂O₅, SrTa₂O₆, LaLuO₃ and a bismuth borate.", "electronic_dielectric_constant": 3.97, "static_dielectric_constant": 16.7, "mean_born_charges_e": {"O": -2.35, "Si": 3.64, "Ta": 5.41, "Y": 4.02, "Zr": 5.15}}, "run_times": ["r²SCAN+rVV10 relaxation, perturbation theory with a field and Allen–Feldman sums in our DFT code (101 atoms): 622 s on 16 vCPUs (AMD EPYC)."]}